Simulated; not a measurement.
{"formula": "BaNbF6", "space_group": "R-3m", "property": "Bader charges", "method": {"name": "r²SCAN, with Bader's analysis of the density", "program": "our DFT code", "known_error": "In our tests on over 100 crystals, our DFT code's and VASP's mean charges of an element differed by 0.01 e in the median, and by about 0.3 e at most, in perchlorates, where our DFT code's match a calculation with all the electrons."}, "notes": ["A Bader charge is not an oxidation state: in a salt it's usually smaller, and in an alloy it also counts how the atoms share the space.", "Our own script averages the atoms' charges, and gives any maximum of the density on a bond between two like atoms of a non-metal or metalloid to those atoms.", "The remaining notes are on the crystal's structure and ground state.", "r²SCAN can choose the wrong magnetic order, or give one to a crystal that really has none."], "caution": "The crystal's structure or ground state is in some doubt; see the notes after the results.", "values": {"mean_charges_e": {"Ba": 1.78, "Nb": 2.71, "F": -0.75}, "mean_basin_volumes_Å3": {"Ba": 23.5, "Nb": 10.0, "F": 14.7}}, "structure": {"cell": {"a": 7.597, "c": 7.292}, "sites": [["Ba", "3a", 0, 0, 0], ["Nb", "3b", 0, 0, 0.5], ["F", "18h", 0.1226, 0.8774, 0.657]], "relaxed_in": "r²SCAN", "starting_structure": "a calculated one, made by putting other elements into a structure from the Materials Project or the Crystallography Open Database and relaxing it with the learned potential PET-OMat"}, "ground_state": {"method": "r²SCAN", "program": "our DFT code", "energy_above_hull_meV_per_atom": 45, "magnetic_order": "ferromagnetic", "kind_of_order_is_decided_in_this_method": false}, "notes_on_the_results": {"notes": ["The remaining notes are on the crystal's structure and ground state.", "Another structure of this formula, one from OQMD in space group C2/m, lies 6 meV per atom below the crystal.", "The magnetic order is undecided, since the lowest states are too close to rank with confidence.", "The gap depends on the order: in r²SCAN and on the same k-points, another state, with opposed spins and no net moment, has a gap that is 0.10 eV wider.", "Without a U, the gap in r²SCAN of a compound with moments on an open d shell can be several times too narrow."]}, "run_times": {"this_property": ["Our DFT code, r²SCAN single point with Bader charges (8 atoms, 432 k-points, spin-polarised): 27 s on 4 vCPUs (AMD EPYC)."]}}